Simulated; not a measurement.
{"formula": "SmCrO3", "space_group": "Pnma", "property": "relaxed structure and ground state", "method": {"name": "AM05", "program": "VASP 6.6.1", "in_general": "The crystal is relaxed with density functional theory in VASP, a plane-wave PAW code, using AM05, a GGA functional, with spin. DFT starts from a learned potential's guess (PET-MAD or PET-OMat) where that lies near the starting structure, and from the starting structure too where the guess goes far. A few collinear magnetic orders are tried wherever a moment survives, and the relaxation keeps the starting symmetry unless such an order lowers it. All this is at 0 K, for perfectly ordered crystals, without zero-point energy, spin–orbit coupling, a Hubbard U or long-range dispersion forces. VASP gives the energies, forces and stresses, and our own optimiser moves the atoms and the cell, with the stress corrected for the finite cutoff.", "caveats": ["Sm's empty 4f level may really lie below the conduction band, and narrow the gap.", "Holding 4f in the core can leave false steps in formation energy against La and Lu, which keep it in the valence. We haven't measured them in AM05. A frozen 4f shell overstates the lanthanides' contraction. In our r²SCAN tests against measured cells, insulators' volumes were typically 2% too large with Pr or Nd and 1 to 2% too small with Dy to Tm, against 0.5% too large with Y, La or Lu.", "Our PAW files hold the 4f electrons of Sm in the core, as those of a trivalent ion, so its 4f moments and levels are left out unless a method treats that shell by name."]}, "notes": ["Sm is calculated as trivalent, with its 4f electrons held in the core, so their moment and levels are left out."], "structure": {"cell": {"a": 5.505, "b": 7.579, "c": 5.29}, "sites": [["Sm", "4c", 0.0596, 0.25, 0.4853], ["Cr", "4a", 0, 0, 0], ["O", "4c", 0.4775, 0.25, 0.588], ["O", "8d", 0.2052, 0.5462, 0.702]], "relaxed_in": "AM05", "starting_structure": "a calculated one from the Materials Project", "before_relaxation": {"space_group": "Pnma", "cell": {"a": 5.547, "b": 7.654, "c": 5.352}, "sites": [["Sm", "4c", 0.058, 0.25, 0.4856], ["Cr", "4a", 0, 0, 0], ["O", "4c", 0.474, 0.25, 0.5926], ["O", "8d", 0.2038, 0.5486, 0.7014]]}}, "values": {"volume_Å3_per_atom": 11.04, "density_g_per_cm3": 7.53, "band_gap_eV": 1.25, "least_direct_gap_eV": 1.26, "magnetic_order_without_4f_moments": "antiferromagnetic", "net_spin_moment_without_4f_moments_μB_per_formula_unit": 0.0, "largest_atomic_spin_moment_without_4f_moments_μB": 2.18}, "notes_on_the_results": {"notes": ["Relaxed SmCrO₃: space group Pnma, 20 atoms in the primitive cell, 11.04 Å³ per atom, 7.53 g/cm³", "Neighbours: Sm has 8 O at 2.30 to 2.65 Å [1 more O at 3.07 Å]. Cr has 6 O (2 at 1.96 and 4 at 1.97 Å) [CrO₆ octahedron]. O1 has 2 Cr at 1.96 Å (151° apart) and 2 Sm at 2.30 and 2.36 Å. O2 has 2 Cr at 1.97 Å (151° apart) and 3 Sm (1 at 2.34, 1 at 2.51 and 1 at 2.65 Å). The shortest Sm–Cr distance is 3.08 Å, Sm–Sm 3.71 Å and Cr–Cr 3.79 Å.", "Elemental O couldn't be calculated in AM05, so there is no formation energy.", "Holding 4f in the core can leave false steps in formation energy against La and Lu, which keep it in the valence. We haven't measured them in AM05. A frozen 4f shell overstates the lanthanides' contraction. In our r²SCAN tests against measured cells, insulators' volumes were typically 2% too large with Pr or Nd and 1 to 2% too small with Dy to Tm, against 0.5% too large with Y, La or Lu. Sm's empty 4f level may really lie below the conduction band, and narrow the gap.", "Magnetism: antiferromagnetic, with no net moment. Spins are opposed in all of the Cr–Cr pairs at 3.79 Å and in all at 3.82 Å. The spins form alternating (110) layers, 2.2 Å apart. The pairs that O bridges at over 140° are Cr–O–Cr at 3.79 Å (151°) and 3.82 Å (151°), all opposed. The moments within atomic spheres, whose radii are about 0.4 of each atom's shortest bond and so grow with it, are Cr ±2.18 μB. Sm's 4f moment is left out, since its 4f electrons are held in the core.", "This is the lowest state found from 18 collinear starts. On the structure relaxed from parallel spins, rougher runs with fewer k-points give the states these energies in meV per Cr, by the share of Cr–Cr pairs that are opposed: this order (all at 3.80 Å, all at 3.83 Å and none at 5.30 Å), −68; half at 3.80 Å, all at 3.83 Å and none at 5.30 Å, −56; all at 3.80 Å, half at 3.83 Å and all at 5.30 Å, −51; all at 3.80 Å, half at 3.83 Å and none at 5.30 Å, −47; parallel, 0. With each relaxed and with the full k-points, this state lies 77 meV per Cr below parallel spins. The list leaves out further states, from −47 up.", "Band gap (AM05): 1.25 eV, indirect, from the zone-boundary point k = (0.5, 0, 0.5) to Γ. The least direct gap is 1.26 eV, at Γ. Here k is in the reciprocal axes of the conventional cell."]}, "run_times": {"this_calculation": ["The learned potential PET-OMat, first guess at the structure, which DFT may not use (20 atoms): 10 s on 4 vCPUs (AMD EPYC).", "VASP, AM05 single point, 27 runs: from 30 s (20 atoms, 36 k-points, light settings) to 5.8 min (40 atoms, 3×3×3 k-mesh, spin-polarised, light settings) on 32 vCPUs, summing to 65 min.", "The learned potential PET-OMat, finite-difference Hessian to precondition DFT's relaxation, 4 runs: from 13 s (20 atoms) to 18 s (40 atoms) on 4 vCPUs (Intel Xeon), summing to 62 s.", "VASP, AM05 relaxation, 4 runs (spin-polarised): from 2.4 min (20 atoms, 24 k-points, 3 steps) to 13 min (40 atoms, 12 k-points, 4 steps) on 32 vCPUs, summing to 32 min.", "VASP, AM05 single point with band energies (20 atoms, 96 k-points, bands at 197 k-points, spin-polarised): 14 min on 32 vCPUs (AMD EPYC).", "Together these used 60 vCPU-hours."]}}